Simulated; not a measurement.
{"formula": "SrCaPb2Br8", "space_group": "P2/m", "property": "Bader charges", "method": {"name": "r²SCAN+rVV10, with Bader's analysis of the density", "program": "our DFT code", "known_error": "In our tests on over 100 crystals, our DFT code's and VASP's mean charges of an element differed by 0.01 e in the median, and by about 0.3 e at most, in perchlorates, where our DFT code's match a calculation with all the electrons."}, "notes": ["Sites are numbered by element in the order of the structure's list, and are given only where an element's atoms differ by 0.05 e or more.", "A Bader charge is not an oxidation state: in a salt it's usually smaller, and in an alloy it also counts how the atoms share the space.", "Our own script averages the atoms' charges, and gives any maximum of the density on a bond between two like atoms of a non-metal or metalloid to those atoms.", "The values leave out spin–orbit coupling.", "The remaining notes are on the crystal's structure and ground state.", "Without spin–orbit coupling, the gap in r²SCAN+rVV10 of a halide of Tl or Pb is typically about 10% too narrow.", "With spin–orbit coupling a gap in r²SCAN+rVV10 is usually too narrow, so it needn't be nearer the real one than the gap without."], "values": {"mean_charges_e": {"Sr": 1.6, "Ca": 1.57, "Pb": 1.24, "Br": -0.71}, "charges_of_unlike_sites_e": {"Br1": -0.68, "Br2": -0.67, "Br3": -0.74}, "mean_basin_volumes_Å3": {"Sr": 19.7, "Ca": 13.9, "Pb": 25.3, "Br": 41.7}}, "structure": {"cell": {"a": 6.722, "b": 8.948, "c": 7.049, "beta": 90.24}, "sites": [["Sr", "1a", 0, 0, 0], ["Ca", "1b", 0, 0.5, 0], ["Pb", "2l", 0.5, 0.2554, 0.5], ["Br", "2m", 0.2486, 0, 0.6431], ["Br", "2n", 0.2382, 0.5, 0.6572], ["Br", "4o", 0.247, 0.2611, 0.1444]], "relaxed_in": "r²SCAN+rVV10", "starting_structure": "a calculated one from the Alexandria database"}, "ground_state": {"method": "r²SCAN+rVV10", "program": "our DFT code", "energy_above_hull_meV_per_atom": 43, "magnetic_order": "none"}, "run_times": {"this_property": ["Our DFT code, r²SCAN+rVV10 single point with Bader charges (12 atoms, 96 k-points): 9 s on 16 vCPUs (Intel Xeon)."]}}